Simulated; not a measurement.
{"formula": "In2SiF6", "space_group": "Fmmm", "property": "electronic permittivity and Born charges", "method": {"name": "HSE06 perturbation theory, with the ions held, on the structure from r²SCAN+rVV10", "program": "dft", "known_error": "In our tests of HSE06 on 19 crystals without moments, the electronic permittivity was typically 2% from the measured one, and at worst 35% too low."}, "notes": ["The indices and the reflectance, at normal incidence, hold well below the gap and above the vibrations, and the polarisability is by Clausius and Mossotti's relation. A single permittivity is a mean over directions, and the single index and the reflectance follow from the mean electronic permittivity. The principal indices are listed lowest first, and the birefringence is their spread.", "Tensors have x along a and y in the plane of a and b, and a Born tensor is that of the atom at its site's listed position, with a row for each direction of the field. An element's sites are numbered in the structure's order.", "The structure's stability wasn't tested in HSE06.", "The remaining notes are on the crystal's structure and ground state.", "The gap of a halide in r²SCAN+rVV10 is typically 25 to 35% too narrow, by our tests."], "values": {"electronic_permittivity": 3.21, "refractive_index": 1.79, "principal_refractive_indices": [1.727, 1.751, 1.894], "birefringence": 0.167, "reflectance_below_the_gap": 0.08, "electronic_polarisability_Å3_per_formula_unit": 14.4, "electronic_permittivity_tensor": [[3.59, 0, 0], [0, 2.98, 0], [0, 0, 3.07]], "born_charges_e": [{"site": "In", "mean": 1.87, "tensor": [[1.23, 0, 0], [0, 1.96, 0], [0, 0, 2.41]]}, {"site": "Si", "mean": 4.23, "tensor": [[4.51, 0, 0], [0, 3.91, 0], [0, 0, 4.27]]}, {"site": "F1", "mean": -1.41, "tensor": [[-1.73, 0, 0], [0, -0.62, 0], [0, 0, -1.87]]}, {"site": "F2", "mean": -1.29, "tensor": [[-0.88, 0, 0], [0, -1.65, -0.54], [0, -0.58, -1.34]]}]}, "structure": {"cell": {"a": 6.041, "b": 7.084, "c": 13.273}, "sites": [["In", "8i", 0, 0, 0.3417], ["Si", "4a", 0, 0, 0], ["F", "8g", 0.2837, 0, 0], ["F", "16m", 0, 0.1666, 0.0906]], "relaxed_in": "r²SCAN+rVV10", "starting_structure": "a guess, made by putting other elements into another crystal's structure, and relaxing or resizing it with learned potentials"}, "ground_state": {"method": "r²SCAN+rVV10", "program": "dft", "energy_above_hull_meV_per_atom": 0, "magnetic_order": "none"}, "notes_on_the_results": {"notes": ["Light that passes straight through the layers has indices of 1.727 and 1.894, which differ by 0.167.", "The remaining notes are on the crystal's structure and ground state.", "The crystal's relaxation began in space group C2/m with 9 atoms in the primitive cell, and ended within 0.03 Å of the higher symmetry of space group Fmmm."]}, "run_times": {"this_property": ["HSE06 single point (9 atoms, 16 k-points): 4 s on 16 vCPUs (AMD EPYC).", "HSE06 DFPT permittivity and Born charges with their ground state (9 atoms, 16 k-points, 240-point k-mesh for the field's response in a reduced basis, 576-point k-mesh for the sum of the electric susceptibility, 18-point k-mesh for the exact exchange in that response): 13 min on 32 vCPUs (Intel Xeon).", "Together these used 7.0 vCPU-hours."]}}